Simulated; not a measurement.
{"formula": "LaYPd4In2", "space_group": "P-6m2", "property": "orbital make-up of the electronic states", "method": {"name": "r²SCAN, with Löwdin's projections of the states", "program": "our DFT code", "known_error": "In our tests on 61 crystals, our DFT code and VASP agreed within 0.05 eV on a centre and 1 point on a share nine times in ten, but another choice of orbitals often changes a share by 10 to 60% of itself, and typically moves a centre by 0.1 eV, or by 0.3 for an early metal's d and 0.7 for a metal's p."}, "notes": ["Our DFT code projects the states on free atoms' orbitals, made orthogonal by Löwdin's method, and our own script averages over energy, so counts and shares are approximate.", "A shell's centre is the mean energy of the middle 80% of its filled states, over all its element's atoms, and its marks are the means around their 10% and 90% points. Its count includes its share of the bonds, so a formally empty shell has one too.", "Energies are from the Fermi level, and states are counted down to −12 eV, or −17 for La 5d, Y 4d, In 5s and In 5p. A shell may have gaps between its marks, so its centre is a mean and needn't be a level. Weight in a distant band can pull a mark far out, and the centre too.", "Densities of states are of both spins, and are converged to about 5%, except beside narrow peaks and in dips. Those at the Fermi level are averaged over about 0.1 eV, so beside a steep edge they take in its tail.", "The rest of the states lies in shells that aren't named, such as most elements' outer s, or in no orbital, as between the atoms. Most metals' empty p shells aren't projected on, so their neighbours' counts and shares take in part of that weight.", "The d shells of La and Y are wide enough to take in part of the neighbours' states, so their weight in the filled states and at the Fermi level can be too high.", "The f shell of La is empty in the free atom, so its count is mixed in from other states, and its weight in the filled states and at the Fermi level depends much on the projection.", "These states are calculated without spin–orbit coupling, which would split In 5p."], "values": {"filled_shells": {"La 5d": {"electrons_per_atom": 2.0, "centre_eV": -2.39, "lower_mark_eV": -5.4, "upper_mark_eV": -0.3}, "La 4f": {"electrons_per_atom": 0.2, "centre_eV": -2.31, "lower_mark_eV": -4.1, "upper_mark_eV": -0.3}, "Y 4d": {"electrons_per_atom": 1.9, "centre_eV": -2.52, "lower_mark_eV": -5.5, "upper_mark_eV": -0.3}, "Pd 4d": {"electrons_per_atom": 9.3, "centre_eV": -3.17, "lower_mark_eV": -4.3, "upper_mark_eV": -2.0}, "In 5s": {"electrons_per_atom": 1.2, "centre_eV": -5.99, "lower_mark_eV": -7.3, "upper_mark_eV": -1.6}, "In 5p": {"electrons_per_atom": 2.1, "centre_eV": -2.67, "lower_mark_eV": -4.7, "upper_mark_eV": -0.3}}, "states_at_the_fermi_level_per_eV_per_atom": 0.52, "mean_states_per_eV_per_atom_in_ranges_from_the_fermi_level": {"−1.5 to 0 eV": 0.46, "−0.3 to 0 eV": 0.52, "0 to 0.3 eV": 0.56, "0 to 1.5 eV": 0.58}, "shares_at_the_fermi_level_percent": {"In 5p": 35, "Pd 4d": 17, "La 5d": 16, "Y 4d": 14, "In 5s": 2, "La 4f": 2, "the rest": 14}, "states_at_the_fermi_level_per_eV_per_atom_of_its_element": {"La 5d": 0.68, "La 4f": 0.075, "Y 4d": 0.59, "Pd 4d": 0.17, "In 5s": 0.043, "In 5p": 0.73}}, "structure": {"cell": {"a": 4.621, "c": 9.134}, "sites": [["La", "1a", 0, 0, 0], ["Y", "1d", "1/3", "2/3", 0.5], ["Pd", "2g", 0, 0, 0.339], ["Pd", "2h", "1/3", "2/3", 0.1779], ["In", "2i", "2/3", "1/3", 0.2625]], "relaxed_in": "r²SCAN", "starting_structure": "a calculated one from the Open Quantum Materials Database"}, "ground_state": {"method": "r²SCAN", "program": "our DFT code", "energy_above_hull_meV_per_atom": 3, "magnetic_order": "none"}, "notes_on_the_results": {"notes": ["Within 1.5 eV of the Fermi level the density of states, per eV and atom and averaged over about 0.1 eV, is highest (0.72) at +1.15 eV. It stays above half of that from −1.08 to +1.48 eV. Within 1.5 eV of the Fermi level it is lowest (0.34) at −1.15 eV."]}, "run_times": {"this_property": ["Our DFT code, r²SCAN single point with density of states (8 atoms, 324 k-points, 2,048-point k-mesh for the density of states): 87 s on 4 vCPUs (AMD EPYC)."]}}